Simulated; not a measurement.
{"formula": "Ga5O7(OH)", "space_group": "P6_3mc", "property": "Pockels effect", "method": {"name": "r²SCAN perturbation theory for χ⁽²⁾, the Raman tensors, the Born charges and the vibrations at Γ, in a clamped cell at 0 K and at low optical frequency", "program": "The DFT code, with our own scripts for combining those by Veithen, Gonze and Ghosez's formula", "known_error": "In our tests on ten bulk crystals with gaps over 1.5 eV in r²SCAN, a main entry was typically 16% from the measured one and 0.6 to 1.3 times it, but three or four times off against films of AlN and GaN, and other entries were rougher."}, "notes": ["r is in Voigt's notation, with x along a and z along c. Symmetry gives the entries that aren't listed, and all change sign in the inverted crystal.", "Each largest value is over all polarisations of the light and directions of the field. The field's sense, which isn't given, is the one that makes r positive, and its parts' signs follow that.", "A field E changes the refractive index n by −n³rE/2.", "The groups that contain hydrogen are held in one orientation here. In a real crystal such groups often turn or are disordered, which can average their share of the effect away.", "The remaining notes are on the crystal's structure and ground state.", "The gap in r²SCAN is typically 20 to 30% too narrow, by our tests."], "structure": {"cell": {"a": 5.824, "c": 9.063}, "sites": [["Ga", "2b", "1/3", "2/3", 0], ["Ga", "2b", "1/3", "2/3", 0.3829], ["Ga", "6c", 0.1661, 0.8339, 0.6795], ["O", "2a", 0, 0, 0.0579], ["O", "2b", "1/3", "2/3", 0.7912], ["O", "6c", 0.165, 0.835, 0.2826], ["O", "6c", 0.4849, 0.5151, 0.5433], ["H", "2a", 0, 0, 0.4502]], "relaxed_in": "r²SCAN", "starting_structure": "a calculated one from the Materials Cloud three-dimensional crystals database, as copied in the data set Massive Atomic Diversity"}, "values": {"largest_r_pm_per_V": 0.73, "largest_n3r_pm_per_V": 5.11, "largest_n3r_over_the_permittivity_along_the_field_pm_per_V": 0.41, "of_the_largest_r": {"light_polarised": "along c", "field": "along c", "electrons_part_pm_per_V": 0.18, "ions_part_pm_per_V": 0.55, "clamped_permittivity_along_the_field": 12.4, "vibrations_that_give_most": [{"frequency_cm-1": 338, "part_pm_per_V": 0.72, "kinetic_energy": "55% on Ga and 45% on O"}, {"frequency_cm-1": 523, "part_pm_per_V": -0.15, "kinetic_energy": "81% on O and 15% on Ga"}, {"frequency_cm-1": 240, "part_pm_per_V": -0.14, "kinetic_energy": "64% on Ga and 35% on O"}]}, "r_pm_per_V": {"r33": 0.73, "r13": 0.35, "r51": 0.23}, "electrons_parts_pm_per_V": {"r33": 0.18, "r13": -0.04, "r51": -0.05}, "ions_parts_pm_per_V": {"r33": 0.55, "r13": 0.39, "r51": 0.28}, "refractive_indices_for_light_polarised": {"across c": 1.961, "along c": 1.911}}, "ground_state": {"method": "r²SCAN", "program": "dft", "energy_above_hull_meV_per_atom": 10, "magnetic_order": "none"}, "notes_on_the_results": {"notes": ["The electrons' response keeps r²SCAN's own gap, which is about 3.2 eV on its k-mesh, though a mesh can miss the band edges. The cell is clamped, as above its acoustic resonances, so the part that a piezoelectric strain adds is left out.", "The product n³r is largest for about the same light and field as r.", "The ratio of n³r to the clamped permittivity along the field is largest for about the same light and field as r."]}, "run_times": {"this_property": ["r²SCAN DFPT Raman tensors and χ⁽²⁾ with their ground state (28 atoms, 18 k-points, 75-point k-mesh for the density and further k-points of its own for the field's response): 4.6 min on 16 vCPUs (Intel Xeon).", "r²SCAN DFPT Γ-point phonons, permittivity and Born charges with their ground state (28 atoms, 48 k-points, further k-points of its own for the field's response): 63 s on 16 vCPUs (AMD EPYC).", "Together these used 91 vCPU-minutes."]}}